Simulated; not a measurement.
{"formula": "Ni3Pt2Cu3", "space_group": "Pmmm", "property": "plasma frequency and Fermi velocity", "method": {"name": "r²SCAN", "program": "The DFT code and BoltzTraP2 26.3.1", "known_error": "In our tests on 28 metals, its plasma frequencies missed the measured ones by 13% in the median and were mostly too high, most of all in the magnets Fe and FeSn, at 1.7 and 2.6 times the measured."}, "notes": ["BoltzTraP2 interpolated the bands from 2366 irreducible k-points. The sums over the Fermi surface are at 300 K, without spin–orbit coupling. The plasma frequency is Drude's, unscreened. All electrons are taken to have one mean free path λ, which isn't calculated. Correlations that make electrons heavier are left out.", "These are the figures of the magnetic order that is given, and can change much with that order.", "The remaining notes are on the crystal's structure and ground state.", "r²SCAN can give a metal moments that are too large, or that the real one lacks, and can choose the wrong order."], "values": {"plasma_frequency_eV": 5.51, "rms_fermi_velocity_1e5_m_per_s": 4.48, "resistivity_times_mean_free_path_1e-16_ohm_m2": 9.3, "lowest_plasma_frequency_eV": 5.34, "highest_plasma_frequency_eV": 5.69, "resistivity_times_mean_free_path_along_best_axis_1e-16_ohm_m2": 8.13, "resistivity_times_mean_free_path_along_worst_axis_1e-16_ohm_m2": 10.3, "spin_polarisation_of_current_percent": 55}, "structure": {"cell": {"a": 3.66, "b": 3.632, "c": 7.336}, "sites": [["Ni", "1a", 0, 0, 0], ["Ni", "1c", 0, 0, 0.5], ["Ni", "1f", 0.5, 0.5, 0], ["Pt", "2s", 0.5, 0, 0.2475], ["Cu", "1h", 0.5, 0.5, 0.5], ["Cu", "2r", 0, 0.5, 0.2505]], "relaxed_in": "r²SCAN", "starting_structure": "a calculated one from the Alexandria database"}, "ground_state": {"method": "r²SCAN", "program": "dft", "energy_above_hull_meV_per_atom": 51, "magnetic_order": "ferromagnetic"}, "notes_on_the_results": {"notes": ["The plasma frequency is 5.69 eV along a, 5.50 along c and 5.34 along b, with a root mean square of 5.51.", "The resistivity times λ is 8.13 × 10⁻¹⁶ Ω m² along a, 9.74 along c and 10.3 along b, with a harmonic mean of 9.30.", "The mean plasma frequency is 4.86 eV for the majority spin and 2.61 eV for the minority spin, which add in squares. In these sums the two spins have 0.20 and 0.50 states per eV and atom, with root-mean-square velocities of 7.37 and 2.51 × 10⁵ m/s. With one relaxation time, the current's spin polarisation is 55%, in favour of the majority spin."]}, "run_times": {"this_property": ["r²SCAN single point with band energies, 12 runs (8 atoms, 896 k-points, spin-polarised): from 15 s (bands at 428 k-points) to 36 s (bands at 427 k-points) on 16 vCPUs, summing to 5.2 min.", "BoltzTraP2, band interpolation and Boltzmann transport, 4 runs (8 atoms, 18 bands): from 46 s (855 irreducible k-points) to 96 s (2,366 irreducible k-points) on 4 vCPUs (AMD EPYC), summing to 4.5 min.", "Together these used 1.7 vCPU-hours."]}}